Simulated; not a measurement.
{"formula": "NiRhAl2", "space_group": "Pmma", "property": "Bader charges", "method": {"name": "r²SCAN, with Bader's analysis of the density", "program": "our DFT code", "known_error": "In our tests on over 100 crystals, our DFT code's and VASP's mean charges of an element differed by 0.01 e in the median, and by about 0.3 e at most, in perchlorates, where our DFT code's match a calculation with all the electrons."}, "notes": ["Sites are numbered by element in the order of the structure's list, and are given only where an element's atoms differ by 0.05 e or more.", "A Bader charge is not an oxidation state: in a salt it's usually smaller, and in an alloy it also counts how the atoms share the space.", "Our own script averages the atoms' charges, and gives any maximum of the density on a bond between two like atoms of a non-metal or metalloid to those atoms.", "Electrons between the atoms, as in an electride, count as an atom's unless the density has a maximum there."], "values": {"mean_charges_e": {"Ni": -1.63, "Rh": -2.29, "Al": 1.96}, "charges_of_unlike_sites_e": {"Al1": 2.06, "Al2": 1.86}, "mean_basin_volumes_Å3": {"Ni": 17.3, "Rh": 21.8, "Al": 5.5}}, "structure": {"cell": {"a": 4.154, "b": 2.909, "c": 8.309}, "sites": [["Ni", "2e", 0.25, 0, 0.126], ["Rh", "2e", 0.25, 0, 0.628], ["Al", "2f", 0.25, 0.5, 0.3687], ["Al", "2f", 0.25, 0.5, 0.8832]], "relaxed_in": "r²SCAN", "starting_structure": "a calculated one from the Alexandria database"}, "ground_state": {"method": "r²SCAN", "program": "our DFT code", "energy_above_hull_meV_per_atom": 27, "magnetic_order": "none"}, "run_times": {"this_property": ["Our DFT code, r²SCAN single point with Bader charges (8 atoms, 864 k-points): 47 s on 4 vCPUs (Intel Xeon)."]}}